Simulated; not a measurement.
{"formula": "HfMo7", "space_group": "Im-3m", "property": "orbital make-up of the electronic states", "method": {"name": "r²SCAN, with Löwdin's projections of the states", "program": "our DFT code", "known_error": "In our tests on 61 crystals, our DFT code and VASP agreed within 0.05 eV on a centre and 1 point on a share nine times in ten, but another choice of orbitals often changes a share by 10 to 60% of itself, and typically moves a centre by 0.1 eV, or by 0.3 for an early metal's d and 0.7 for a metal's p."}, "notes": ["Our DFT code projects the states on free atoms' orbitals, made orthogonal by Löwdin's method, and our own script averages over energy, so counts and shares are approximate.", "A shell's centre is the mean energy of the middle 80% of its filled states, over all its element's atoms, and its marks are the means around their 10% and 90% points. Its count includes its share of the bonds, so a formally empty shell has one too.", "Energies are from the Fermi level, and states are counted down to −17 eV. A shell may have gaps between its marks, so its centre is a mean and needn't be a level. Weight in a distant band can pull a mark far out, and the centre too.", "Densities of states are of both spins, and are converged to about 5%, except beside narrow peaks and in dips. Those at the Fermi level are averaged over about 0.1 eV, so beside a steep edge they take in its tail.", "The rest of the states lies in shells that aren't named, such as most elements' outer s, or in no orbital, as between the atoms. Most metals' empty p shells aren't projected on, so their neighbours' counts and shares take in part of that weight.", "These states are calculated without spin–orbit coupling, which would split Hf 5d."], "values": {"filled_shells": {"Hf 5d": {"electrons_per_atom": 3.1, "centre_eV": -2.31, "lower_mark_eV": -4.3, "upper_mark_eV": -0.7}, "Mo 4d": {"electrons_per_atom": 5.2, "centre_eV": -2.54, "lower_mark_eV": -4.3, "upper_mark_eV": -0.8}}, "states_at_the_fermi_level_per_eV_per_atom": 0.47, "mean_states_per_eV_per_atom_in_ranges_from_the_fermi_level": {"−1.5 to 0 eV": 0.99, "−0.3 to 0 eV": 0.48, "0 to 0.3 eV": 0.52, "0 to 1.5 eV": 0.73}, "shares_at_the_fermi_level_percent": {"Mo 4d": 78, "Hf 5d": 6, "the rest": 16}, "states_at_the_fermi_level_per_eV_per_atom_of_its_element": {"Hf 5d": 0.21, "Mo 4d": 0.42}}, "structure": {"cell": {"a": 6.366}, "sites": [["Hf", "2a", 0, 0, 0], ["Mo", "6b", 0, 0.5, 0.5], ["Mo", "8c", 0.25, 0.25, 0.25]], "relaxed_in": "r²SCAN", "starting_structure": "a calculated one, made by putting other elements into a structure from the Materials Project or the Crystallography Open Database and relaxing it with the learned potential PET-OMat"}, "ground_state": {"method": "r²SCAN", "program": "our DFT code", "energy_above_hull_meV_per_atom": 37, "magnetic_order": "none"}, "notes_on_the_results": {"notes": ["Within 1.5 eV of the Fermi level the density of states, per eV and atom and averaged over about 0.1 eV, is highest (1.73) at −1.45 eV. It stays above half of that from −1.88 to −0.63 eV, which reaches beyond those 1.5 eV. Within 1.5 eV of the Fermi level it is lowest (0.45) at −0.05 eV."]}, "run_times": {"this_property": ["Our DFT code, r²SCAN single point with density of states (8 atoms, 8×8×8 k-mesh, 15×15×15 k-mesh for the density of states): 43 s on 4 vCPUs (Intel Xeon)."]}}